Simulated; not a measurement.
{"formula": "Zr2Ru", "space_group": "P4/mmm", "property": "electric field gradients and quadrupole couplings", "method": {"name": "r²SCAN", "program": "dft", "known_error": "In our tests on 74 crystals, 83 quadrupole couplings of various elements lay typically 10% from the measured ones, and within 25% four times in five, though small ones can be far off."}, "notes": ["The gradients are for atoms at rest. Vzz is the tensor's principal value of largest size. A coupling is the size of eQVzz/h, for the isotope's tabulated quadrupole moment Q (Stone, IAEA, INDC(NDS)-0833, 2021). A site's number counts its element's sites in the structure's order."], "caution": "Some of these results are doubtful; see the notes after them.", "values": {"sites": {"Zr1": {"Vzz_1e21_V_per_m2": -0.33, "asymmetry": 0.0, "isotope": "91Zr", "quadrupole_coupling_size_MHz": 1.4, "highest_NQR_line_MHz": 0.421}, "Zr2": {"Vzz_1e21_V_per_m2": 4.26, "asymmetry": 0.0, "isotope": "91Zr", "quadrupole_coupling_size_MHz": 18.1, "highest_NQR_line_MHz": 5.43}, "Zr3": {"Vzz_1e21_V_per_m2": 1.17, "asymmetry": 0.0, "isotope": "91Zr", "quadrupole_coupling_size_MHz": 4.99, "highest_NQR_line_MHz": 1.5}, "Ru": {"Vzz_1e21_V_per_m2": -0.56, "asymmetry": 0.0, "Vzz_axis": "along c", "isotope": "101Ru", "quadrupole_coupling_size_MHz": 6.27, "highest_NQR_line_MHz": 1.88}}}, "structure": {"cell": {"a": 3.272, "c": 10.726}, "sites": [["Zr", "1a", 0, 0, 0], ["Zr", "1d", 0.5, 0.5, 0.5], ["Zr", "2g", 0, 0, 0.3024], ["Ru", "2h", 0.5, 0.5, 0.1512]], "relaxed_in": "r²SCAN", "starting_structure": "a calculated one, made by putting other elements into a structure from the Materials Project or the Crystallography Open Database and relaxing it with the learned potential PET-OMat"}, "ground_state": {"method": "r²SCAN", "program": "dft", "energy_above_hull_meV_per_atom": 22, "magnetic_order": "none"}, "notes_on_the_results": {"notes": ["At Ru, a coarser mesh of k-points changes the gradient by 10%.", "By Löwdin's projections, Ru's d orbitals hold 7.43 electrons, and dxy + dx²−y² − (dxz + dyz)/2 − dz² is −0.01, with z along the axis of Vzz. These counts move charge from anions to cations, so they compare only between sites with like neighbours, and to about 0.03 electron. A positive imbalance makes Vzz more positive, but uneven p orbitals, which aren't counted, often outweigh it.", "At Zr1, Zr2 and Zr3, a coarser mesh of k-points may change the gradient by up to a quarter, or by 0.04 × 10²¹ V/m² where it is small."]}, "run_times": {"this_property": ["r²SCAN single point with electric field gradients (6 atoms, 3,380 k-points): 7 s on 16 vCPUs (AMD EPYC).", "r²SCAN single point with electric field gradients (6 atoms, 1,568 k-points): 15 s on 4 vCPUs (AMD EPYC).", "r²SCAN single point (6 atoms, 726 k-points): 13 s on 4 vCPUs (AMD EPYC).", "Together these used 3.7 vCPU-minutes."]}}